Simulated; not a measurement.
{"formula": "AgP3O9", "space_group": "C222_1", "property": "altermagnetism and spin splitting", "method": {"name": "r²SCAN", "program": "dft", "known_error": "Its classing of a given order agreed with a second analysis for all 137 antiferromagnets in our tests, so it is as sure as the calculated order and structure."}, "notes": ["In the calculated order, spins are opposed in half of the Ag–Ag pairs at 5.25 Å and in half at 6.05 Å. The real crystal's pattern can be another.", "The remaining notes are on the crystal's structure and ground state.", "r²SCAN can choose the wrong magnetic order, or give one to a crystal that really has none."], "caution": "The crystal's structure or ground state is in some doubt; see the notes after the results.", "values": {"is_altermagnet": false, "largest_spin_moment_within_a_sphere_μB": 0.72, "best_other_order_less_best_altermagnet_meV_per_magnetic_atom": -77}, "structure": {"cell": {"a": 9.382, "b": 9.817, "c": 6.907}, "sites": [["Ag", "4a", 0.2106, 0, 0], ["P", "4a", 0.7165, 0, 0], ["P", "8c", 0.0067, 0.2907, 0.4634], ["O", "4b", 0, 0.3503, 0.25], ["O", "8c", 0.0323, 0.1447, 0.0232], ["O", "8c", 0.1094, 0.3822, 0.9345], ["O", "8c", 0.1527, 0.325, 0.5403], ["O", "8c", 0.2023, 0.034, 0.6802]], "relaxed_in": "r²SCAN", "starting_structure": "a calculated one from the Alexandria database"}, "ground_state": {"method": "r²SCAN", "program": "dft", "energy_above_hull_meV_per_atom": 70, "magnetic_order": "antiferromagnetic"}, "notes_on_the_results": {"notes": ["It isn't an altermagnet, since a translation takes one spin's atoms to the other's, which makes the two spins' bands the same at every k-point. Of the orders that were searched, the best altermagnet lies 77 meV per Ag higher. That compares the best order of each sort on the structure and k-points of the search's rougher runs, and so leaves out what each gains by relaxing.", "The remaining notes are on the crystal's structure and ground state.", "Without a U, the gap in r²SCAN of a compound with moments on an open d shell can be several times too narrow."]}}